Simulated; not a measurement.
{"series": "Knocking Zn, kicked with any ligands of its own, off a rearranged form of amorphous InGaZnO₄ with OH, along the normal, after a modification (4 in the cell, or 3.4 per nm²)", "what_changes": "the modifier, and with it the site", "about": "These values are gathered from the members' own records, and the series may have further members that aren't given here. A pair of members is compared in the methods that have both. The methods disagree on it if two put it in opposite orders, each by more than any stated margin, and it's otherwise too close to tell if one is within that margin. Signs are counted likewise. A percentage is null where the mean size is within the margin. Agreement between methods doesn't show that they're right.", "quantities": [{"quantity": "the least kick that takes it off, in eV", "methods_and_checks": ["Molecular dynamics in r²SCAN in VASP, on few k-points, with each threshold found to within 3%. Where surfaces are compared, each has one site, chosen for its few bonds to the host, and beside a foreign atom if any is. It needn't be the easiest site. A group's atoms all get the same velocity, and the threshold for a recoil of just one of them could be quite different. A sample was searched again in other functionals. Three thresholds in r²SCAN were checked against electron-beam damage. A threshold's largest part is the energy to free an atom, which was checked by 24 elements' cohesive energies, without zero-point or spin–orbit terms. In r²SCAN those are a mean of 0.36 eV (6%) off, and the differences between elements 0.51 eV (25%), of which 94% have the right sign. The three thresholds meet the marks that were set beforehand, and those differences miss theirs, of 20%. Neither check has a surface of this sort, so it's unchecked."], "members": [{"member": "OH replaced by Br: Zn from atom 79, with 4 bonds to Br and O", "note": "It probably has to squeeze past another atom.", "r²SCAN": 13.0}, {"member": "OH replaced by Cl: Zn from atom 80, with 4 bonds to Cl and O", "note": "ZnO leaves. It probably has to squeeze past another atom.", "r²SCAN": 14.2}, {"member": "added HCl: ZnCl from atom 99, with 2 bonds to O", "note": "ZnCl(OH) leaves. Its own record lists doubts.", "r²SCAN": 4.98}, {"member": "added HF: Zn from atom 78, with 4 bonds to F and O", "note": "ZnF(OH) leaves. Its own record lists doubts.", "r²SCAN": 9.97}]}, {"quantity": "the frozen removal energy, in eV", "methods_and_checks": ["In VASP, on few k-points. The energy to take the kicked atoms far away with every atom frozen, theirs and the slab's, as single points on the r²SCAN structure. The slab and the free atoms are each neutral, and each the lowest that a few starting spins led to. The other methods start from r²SCAN's electronic states, and only rVV10 has long-range dispersion. Nothing relaxes, so it's more than a desorption energy. It can't be measured."], "members": [{"member": "OH replaced by Br: Zn from atom 79, with 4 bonds to Br and O", "r²SCAN": 7.41, "r²SCAN+rVV10": 7.62, "PBEsol": 7.16, "RPBE": 5.66, "HSE06": 7.52}, {"member": "OH replaced by Cl: Zn from atom 80, with 4 bonds to Cl and O", "r²SCAN": 7.68, "r²SCAN+rVV10": 7.89, "PBEsol": 7.44, "RPBE": 5.92, "HSE06": 7.79}, {"member": "added HCl: ZnCl from atom 99, with 2 bonds to O", "note": "Its own record lists doubts.", "r²SCAN": 6.15, "r²SCAN+rVV10": 6.41, "PBEsol": 5.96, "RPBE": 4.82, "HSE06": 6.26}, {"member": "added HF: Zn from atom 78, with 4 bonds to F and O", "note": "Its own record lists doubts.", "r²SCAN": 8.81, "r²SCAN+rVV10": 9.02, "PBEsol": 8.43, "RPBE": 6.85, "HSE06": 8.88}], "agreement": {"margin": 0.1, "all methods": {"on_each_member's_sign": {"agree": 4, "disagree": 0}, "on_each_pair's_order": {"agree": 6, "disagree": 0}}, "r²SCAN+rVV10 against r²SCAN": {"on_each_member's_sign": {"agree": 4, "disagree": 0}, "on_each_pair's_order": {"agree": 6, "disagree": 0}, "mean_difference": 0.222, "mean_absolute_difference_as_percent_of_the_mean_size": 3.0, "mean_absolute_difference_in_changes_between_members_as_percent_of_their_mean_size": 1.8}, "PBEsol against r²SCAN": {"on_each_member's_sign": {"agree": 4, "disagree": 0}, "on_each_pair's_order": {"agree": 6, "disagree": 0}, "mean_difference": -0.265, "mean_absolute_difference_as_percent_of_the_mean_size": 3.5, "mean_absolute_difference_in_changes_between_members_as_percent_of_their_mean_size": 7.0}, "RPBE against r²SCAN": {"on_each_member's_sign": {"agree": 4, "disagree": 0}, "on_each_pair's_order": {"agree": 6, "disagree": 0}, "mean_difference": -1.7, "mean_absolute_difference_as_percent_of_the_mean_size": 22.6, "mean_absolute_difference_in_changes_between_members_as_percent_of_their_mean_size": 23.0}, "HSE06 against r²SCAN": {"on_each_member's_sign": {"agree": 4, "disagree": 0}, "on_each_pair's_order": {"agree": 6, "disagree": 0}, "mean_difference": 0.1, "mean_absolute_difference_as_percent_of_the_mean_size": 1.3, "mean_absolute_difference_in_changes_between_members_as_percent_of_their_mean_size": 1.5}}}]}